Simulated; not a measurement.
{"formula": "ZnP2O6", "space_group": "C2/c", "property": "point defect", "of": {"defect": "N on O's site", "site": ["O", "8f", 0.148, 0.494, 0.4584]}, "method": {"name": "r²SCAN supercell at one k-point, searched from several starting structures in PBEsol, relaxed in VASP, given its energies by single points in our DFT code, corrected for its size, and set against HSE06's band edges", "program": "VASP 6.6.1 for the supercells' structures, with our DFT code for their energies, our DFT code for the band edges and the permittivity, and pydefect 0.10.1 for the correction", "known_error": "Twenty-four acceptors' levels were 0.26 eV from measured ones on average, and mostly too deep; formation energies were 0.5 eV off for Schottky and Frenkel pairs, nearly all in halides, and a like calculation of neutral oxygen vacancies was 0.8 eV off. All those tests but the oxygen vacancies' had VASP's energies for the supercells, and not our DFT code's. The cells weren't relaxed again in our DFT code, which would usually change the energies only slightly. A capture's relaxation and emission peak are more sensitive to that."}, "notes": ["The remaining notes are on the crystal's structure and ground state.", "The gap in r²SCAN is typically 20 to 30% too narrow, by our tests."], "caution": "Some of these results are doubtful; see the notes after them.", "values": {"host_band_gap_eV": 7.08, "stable_charges": [0, -1], "further_charges_may_be_stable": true, "transition_levels": [{"charges": "0/-1", "above_valence_band_eV": 2.49, "below_conduction_band_eV": 4.59}], "formation_energy_with_fermi_level_at_valence_band_top_eV": {"0": 2.43, "-1": 4.92}, "formation_energy_with_fermi_level_in_mid_gap_eV": 1.38, "growth_for_these_energies": {"favours_the_defect": "most", "chemical_potentials_from_elements_at_0_K_eV": {"N": -1.03, "O": -3.16}, "in_equilibrium_with": ["N₂ gas at 1000 K and 1 bar", "solid ZnP₂ from the Materials Project"]}, "unpaired_electrons": {"0": 1, "-1": 0}, "capture_of_a_carrier": {"charge_before": 0, "captures": "electron", "zero_phonon_line_eV": 4.59, "relaxation_energy_eV": 1.4, "mean_phonon_energy_meV": 97, "huang_rhys_factor": 14.4, "classical_barrier_to_nonradiative_capture_eV": 1.82, "emission_peak_if_radiative_eV": 3.19, "emission_width_at_300_K_eV": 0.89}}, "structure": {"cell": {"a": 9.752, "b": 8.874, "c": 4.982, "beta": 108.44}, "sites": [["Zn", "4e", 0, 0.117, 0.25], ["P", "8f", 0.2132, 0.4101, 0.241], ["O", "8f", 0.125, 0.0734, 0.6578], ["O", "8f", 0.148, 0.494, 0.4584], ["O", "8f", 0.1495, 0.2571, 0.191]], "relaxed_in": "r²SCAN", "starting_structure": "a measured one from the Crystallography Open Database"}, "ground_state": {"method": "r²SCAN", "program": "our DFT code", "energy_above_hull_meV_per_atom": 0, "magnetic_order": "none"}, "notes_on_the_results": {"notes": ["Charges from +1 to −1 were calculated, in a supercell of 72 atoms whose images lie 9.8 Å apart. There, at one mean-value k-point, away from Γ, VASP relaxed ten defect structures with PBEsol, and then, with r²SCAN, the best at each charge that the defect held. A relaxation stops, often at its first step in the second functional, once it is predicted to gain under 4 meV more in the first or 8 meV in the second, and that gain is counted. One that runs out of steps may have up to 50 meV left. The size correction (after Kumagai and Oba) uses a static permittivity of 5.6 to 7.5 by axis. Of three sites it is on the one that is lowest at a charge of −1, by 0.93 and 1.35 eV in PBEsol. Its other charges were started only there, and on another site its levels may differ.", "Aligned by the mean electrostatic potential, HSE06's valence-band top lies 0.98 eV below r²SCAN's, and its conduction-band bottom 0.42 eV above r²SCAN's, whose gap is 5.68 eV with the supercell's settings. Unless it is said below, a deep level stays put while those edges move, so its depth changes by that edge's shift.", "The formation energies and levels are from single points in our DFT code with r²SCAN, at the same k-point, on the structures that VASP relaxed: the perfect cell's and the defect's at charges of +1, 0 and −1. The elements' energies are our DFT code's too, as the chemical potentials are. The structures, the spins, the orbitals that decide which states count and the relaxation that follows a capture are VASP's. So are r²SCAN's own gap and band edges above, and the energy by which the perfect crystal traps a carrier, which therefore compares only roughly with the energies here.", "At a charge of −1, it has 2 P at 1.56 Å, where O had 2 P at 1.60 Å. At a charge of 0, with one unpaired electron and 63% of the atoms' spin on one N, it has 2 P at 1.64 Å, where O had 2 P at 1.60 Å. At a charge of +1, it has 2 P at 1.63 Å, where O had 2 P at 1.60 Å.", "At a charge of 0 the defect can capture an electron from the conduction-band bottom, which frees 4.59 eV. The atoms then move, by 1.8 amu^½ Å in mass-weighted distance, and give 1.40 eV to phonons, so the emission peaks at 3.19 eV. Of that relaxation, 0.48 eV is the correction for the cell's size, mostly for the ions' polarisation beyond it. The motion and its forces are only those within the cell. By the forces that set off that motion, the phonons' mean energy is 97 meV, and so the Huang–Rhys factor is 14. That makes the band 0.87 eV wide at half its height in the cold, and 0.89 eV at 300 K. The two states' parabolas cross 1.8 eV up, which is the classical barrier to capture without light. Any error in HSE06's gap passes into these energies. Stiff modes rule the phonons' mean energy, so the Huang–Rhys factor is a lower bound. The electron is taken from its band's edge, though by this method it first traps itself in this crystal, by 0.66 eV, which would lower the zero-phonon line by as much. In our tests in GaN, this method's emission peaks were 0.15 to 0.9 eV too low.", "At a charge of +1, but for the move of the valence-band top to HSE06's, holes are bound hardly more deeply than in the perfect crystal, if at all, and may lie on the host. So that charge isn't counted. Whether a charge more positive than 0 is stable isn't known, since that turns on an energy that this method can't give.", "These numbers aren't settled, and are only for information. With the Fermi level at the valence-band top, the formation energy came out at 1.92 eV at a charge of +1. Counted from the valence-band top, the runs put the level (+1/0) at 0.50 eV.", "N₂ and O₂ are taken as no richer than at 1000 K and 1 bar, and all else is at 0 K. With the Fermi level less than 2.16 eV below the conduction-band bottom its energy is below zero, so it would form until it had pushed the Fermi level back.", "Only the nearest neighbours are listed, so longer bonds may be left out. HSE06 often makes so wide a gap too narrow, by a few tenths of an eV or, in the widest, by over 2 eV, so levels may lie further from one edge or both than is given, and one just inside the true gap may be missed. The edges' error also passes into the formation energies of charged states, and of those with a shallow or localised carrier."]}, "run_times": {"this_property": ["Our DFT code, r²SCAN single point (18 atoms, 48 k-points): 9 s on 4 vCPUs (AMD EPYC).", "Our DFT code, HSE06 single point with band energies (18 atoms, 30 k-points, bands at 3 k-points): 57 s on 16 vCPUs (AMD EPYC).", "Our DFT code, r²SCAN single point with band energies (18 atoms, 90 k-points, bands at 4 k-points): 16 s on 4 vCPUs (AMD EPYC).", "Our DFT code, r²SCAN DFPT Γ-point phonons, permittivity and Born charges with their ground state (18 atoms, 48 k-points, further k-points of its own for the field's response): 29 s on 16 vCPUs (AMD EPYC).", "pydefect, finite-size charge corrections, 12 runs: 2 s each on 4 vCPUs (AMD EPYC), summing to 24 s.", "Our DFT code, r²SCAN single point, 4 runs (72 atoms, 1 k-point): from 15 s (charged cell) to 47 s (spin-polarised) on 4 vCPUs (Intel Xeon), summing to 1.7 min.", "Its runs, timed or not, include those on the perfect crystal, and any on an element, but not those behind its hull of competing phases."]}}